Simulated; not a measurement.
{"material": "Cr(110) on NiGe(111) (MnP structure)", "family": "metal films on silicides and a germanide", "design": {"metal": "Cr(110)", "substrate": "NiGe(111)"}, "interface": "Cr(110) on NiGe(111) (MnP structure)", "metal_structure": "bcc", "model": "A clean film on a clean face, at 0 K. It is strained to a common cell with at least six of its atoms to a layer, and never to a smaller one or a multiple of that, even where the two lattices match, so it usually meets the face at many different sites. The work of adhesion is the work to part them, or twice the metal's surface energy if that is less. The contact angle follows from it by the Young–Dupré equation.", "method": "r²SCAN+rVV10 with PAW at 450 eV, in our DFT code. The learned potential PET-MAD searched for the face's reconstruction and the film's placing, and DFT relaxed the lowest that it found, with the ceramic's lower half held and the film's outer layers rigid. There is no dipole correction. Each material's crystal and surface energy, and an insulator's band edges, were calculated once beforehand, and aren't among this design's timed runs.", "check_against_measurements": {"summary": "No measurement of wetting was found for these crystals, so the values are unchecked. On insulating oxides and halides, the same method's changes were 0.73 J/m² off, against 0.84 for predicting none.", "properties": {}}, "warnings": ["This method makes chromium far too magnetic, with 2.4 to 2.8 μB inside test films and a lattice constant of 2.945 Å in our DFT code, and 2.7 μB and 2.950 Å for the crystal in VASP, against a measured 0.62 μB and 2.884 Å (as quoted by Harris-Lee et al. 2021, arXiv:2103.02532). Held nonmagnetic, in cells of other strains, its surface energy was a quarter higher, and its work to part about 0.1 J/m² higher on three oxides and 1.0 higher on one nitride. So its values needn't be real chromium's.", "The pair was screened for reactions by a potential with no spin, which can miss this metal's."], "work_of_adhesion_J_per_m2": 3.52, "work_to_part_J_per_m2": 3.52, "work_to_part_before_sides_relax_J_per_m2": 3.93, "work_to_part_by_PET_MAD_J_per_m2": 3.77, "given_back_as_sides_relax_J_per_m2": {"film": 0.07, "ceramic": 0.34}, "contact_angle_degrees": 83, "metal_surface_energy_J_per_m2": 3.13, "ceramic_surface_energy_mean_of_both_faces_J_per_m2": 1.65, "first_layer_above_highest_ceramic_atom_angstrom": 2.01, "first_layer_to_nearest_ceramic_atom": {"Cr–Ge": {"least_angstrom": 2.41, "mean_angstrom": 2.58, "film_atoms": 20, "film_atoms_near_the_least": 19, "near_means_within_angstrom": 0.35}, "Cr–Ni": {"least_angstrom": 2.52, "mean_angstrom": 2.95, "film_atoms": 20, "film_atoms_near_the_least": 11, "near_means_within_angstrom": 0.35}}, "in_the_top_angstrom_of_a_cell_of_the_bare_face": "3 Ge", "area_angstrom2": 122.4, "film_principal_strains": [0.0463, -0.0463], "angle_as_laid_between_film_shortest_in_plane_bond_and_face_shortest_repeat_degrees": 38.3, "k_mesh": [3, 2, 1], "crystals": ["NiGe is indexed in Pnma, with a = 5.301 Å, b = 3.433 Å, c = 5.782 Å, as DFT relaxed it. It started from the Crystallography Open Database's entry 9008935, which PET-MAD relaxed first."], "structure_relaxed_by_PET_MAD": {"cell_angstrom": [[-8.182, 6.46, 0.0], [-10.765, -6.46, 0.0], [0.0, 0.0, 27.777]], "elements": ["Ge", "Ge", "Ge", "Ni", "Ni", "Ni", "Ge", "Ge", "Ge", "Ge", "Ge", "Ge", "Ni", "Ni", "Ni", "Ge", "Ge", "Ge", "Ni", "Ni", "Ni", "Ni", "Ni", "Ni", "Ge", "Ge", "Ge", "Ni", "Ni", "Ni", "Ge", "Ge", "Ge", "Ge", "Ge", "Ge", "Ni", "Ni", "Ni", "Ge", "Ge", "Ge", "Ni", "Ni", "Ni", "Ni", "Ni", "Ni", "Ge", "Ge", "Ge", "Ni", "Ni", "Ni", "Ge", "Ge", "Ge", "Ge", "Ge", "Ge", "Ni", "Ni", "Ni", "Ge", "Ge", "Ge", "Ni", "Ni", "Ni", "Ni", "Ni", "Ni", "Ge", "Ge", "Ge", "Ni", "Ni", "Ni", "Ge", "Ge", "Ge", "Ge", "Ge", "Ge", "Ni", "Ni", "Ni", "Ge", "Ge", "Ge", "Ni", "Ni", "Ni", "Ni", "Ni", "Ni", "Cr", "Cr", "Cr", "Cr", "Cr", "Cr", "Cr", "Cr", "Cr", "Cr", "Cr", "Cr", "Cr", "Cr", "Cr", "Cr", "Cr", "Cr", "Cr", "Cr", "Cr", "Cr", "Cr", "Cr", "Cr", "Cr", "Cr", "Cr", "Cr", "Cr", "Cr", "Cr", "Cr", "Cr", "Cr", "Cr", "Cr", "Cr", "Cr", "Cr", "Cr", "Cr", "Cr", "Cr", "Cr", "Cr", "Cr", "Cr", "Cr", "Cr", "Cr", "Cr", "Cr", "Cr", "Cr", "Cr", "Cr", "Cr", "Cr", "Cr", "Cr", "Cr", "Cr", "Cr", "Cr", "Cr", "Cr", "Cr", "Cr", "Cr", "Cr", "Cr", "Cr", "Cr", "Cr", "Cr", "Cr", "Cr", "Cr", "Cr"], "positions_angstrom": [[-12.132, 2.986, 5.5], [-5.816, 2.986, 5.5], [-10.265, -3.475, 5.5], [-5.622, -1.825, 5.874], [-7.488, 4.635, 5.874], [-11.937, -1.825, 5.874], [-4.12, -0.046, 5.765], [-16.751, -0.046, 5.765], [-10.436, -0.046, 5.765], [-9.678, 5.435, 5.924], [-14.127, -1.025, 5.924], [-7.812, -1.025, 5.924], [-12.694, 0.759, 6.163], [-6.379, 0.759, 6.163], [-10.828, -5.702, 6.163], [-8.301, 2.28, 6.201], [-12.75, -4.18, 6.201], [-14.616, 2.28, 6.201], [-10.525, 1.978, 6.999], [-4.21, 1.978, 6.999], [-8.659, -4.482, 6.999], [-3.294, -1.88, 7.229], [-15.925, -1.88, 7.229], [-9.61, -1.88, 7.229], [-5.588, -2.216, 8.124], [-7.454, 4.244, 8.124], [-11.903, -2.216, 8.124], [-1.098, -0.646, 8.326], [-13.729, -0.646, 8.326], [-7.413, -0.646, 8.326], [-12.296, 1.18, 8.425], [-5.98, 1.18, 8.425], [-10.429, -5.28, 8.425], [-9.702, 0.144, 8.519], [-3.387, 0.144, 8.519], [-16.018, 0.144, 8.519], [-8.284, 1.981, 8.674], [-12.733, -4.479, 8.674], [-14.599, 1.981, 8.674], [-10.09, 3.539, 8.74], [-14.54, -2.922, 8.74], [-8.224, -2.922, 8.74], [-12.357, 3.192, 9.642], [-6.042, 3.192, 9.642], [-10.491, -3.268, 9.642], [-5.157, -0.655, 9.914], [-17.788, -0.655, 9.914], [-11.472, -0.655, 9.914], [-9.195, 5.435, 10.659], [-13.756, -1.03, 10.659], [-7.426, -0.934, 10.661], [-9.28, 0.52, 10.802], [-2.864, 0.431, 10.789], [-15.629, 0.414, 10.846], [-7.716, 2.298, 10.962], [-12.303, -4.081, 10.992], [-14.305, 2.393, 10.923], [-11.492, 1.356, 11.196], [-4.92, 1.256, 11.562], [-9.548, -5.075, 11.498], [-10.099, 3.184, 11.086], [-14.592, -3.213, 11.079], [-8.366, -3.105, 11.063], [-4.027, -1.897, 11.572], [-16.606, -1.846, 11.605], [-10.348, -1.772, 11.576], [-8.033, 4.258, 12.369], [-12.556, -2.148, 12.341], [-6.282, -2.192, 12.266], [-6.833, 0.521, 12.449], [-11.505, -5.792, 12.419], [-13.465, 0.669, 12.245], [-9.782, 0.413, 14.274], [-3.021, -0.149, 14.353], [-16.008, 0.173, 14.359], [-11.466, 1.816, 13.526], [-5.066, 0.981, 14.272], [-9.836, -4.875, 14.223], [-9.835, 3.5, 14.194], [-14.851, -3.238, 14.304], [-8.598, -2.81, 14.279], [-13.747, 2.234, 14.031], [-7.081, 2.189, 14.248], [-11.942, -3.688, 14.212], [-4.16, -2.331, 14.021], [-6.195, 4.419, 14.214], [-10.73, -1.692, 14.061], [-6.282, -1.101, 14.284], [-8.169, 5.844, 14.233], [-12.734, -0.378, 14.134], [-10.33, 5.16, 12.676], [-14.852, -1.262, 12.949], [-8.584, -1.055, 12.815], [-8.919, 1.887, 12.87], [-13.721, -4.672, 12.941], [-7.583, -4.512, 12.909], [-17.659, 5.814, 16.363], [-13.56, 2.902, 16.315], [-20.524, 5.218, 16.33], [-16.465, 2.076, 16.249], [-15.363, -1.695, 16.242], [-19.547, 1.367, 16.283], [-18.569, -2.432, 16.196], [-22.57, 0.944, 16.407], [-10.85, 3.355, 16.324], [-14.754, 6.75, 16.323], [-8.635, 1.77, 16.24], [-12.713, 5.14, 16.298], [-11.54, 1.133, 16.242], [-15.624, 4.41, 16.362], [-14.377, 0.565, 16.252], [-18.571, 3.61, 16.274], [-17.505, -0.186, 16.29], [-21.547, 3.071, 16.364], [-20.461, -0.816, 16.317], [-24.588, 2.531, 16.287], [-10.076, 1.452, 18.186], [-14.169, 4.732, 18.255], [-13.036, 0.816, 18.179], [-17.111, 3.998, 18.266], [-15.999, 0.167, 18.224], [-20.09, 3.353, 18.255], [-18.985, -0.507, 18.23], [-23.098, 2.808, 18.261], [-21.953, -1.105, 18.23], [-26.096, 2.15, 18.221], [-16.219, 6.326, 18.25], [-12.138, 3.086, 18.23], [-19.164, 5.637, 18.208], [-15.09, 2.421, 18.224], [-13.973, -1.429, 18.209], [-18.045, 1.754, 18.221], [-16.947, -2.073, 18.225], [-21.025, 1.126, 18.25], [-19.935, -2.757, 18.222], [-24.032, 0.542, 18.248], [-17.697, 5.987, 20.195], [-13.606, 2.756, 20.195], [-20.668, 5.341, 20.195], [-16.577, 2.11, 20.195], [-15.457, -1.766, 20.195], [-19.548, 1.464, 20.195], [-18.428, -2.412, 20.195], [-22.519, 0.818, 20.195], [-10.635, 3.402, 20.195], [-14.726, 6.633, 20.195], [-8.589, 1.788, 20.195], [-12.68, 5.018, 20.195], [-11.56, 1.142, 20.195], [-15.651, 4.372, 20.195], [-14.531, 0.496, 20.195], [-18.622, 3.726, 20.195], [-17.502, -0.151, 20.195], [-21.593, 3.08, 20.195], [-20.474, -0.797, 20.195], [-24.564, 2.434, 20.195], [-10.075, 1.464, 22.277], [-14.166, 4.695, 22.277], [-13.046, 0.818, 22.277], [-17.137, 4.049, 22.277], [-16.017, 0.172, 22.277], [-20.108, 3.402, 22.277], [-18.988, -0.474, 22.277], [-23.079, 2.756, 22.277], [-21.959, -1.12, 22.277], [-26.05, 2.11, 22.277], [-16.211, 6.31, 22.277], [-12.12, 3.08, 22.277], [-19.182, 5.664, 22.277], [-15.091, 2.434, 22.277], [-13.971, -1.443, 22.277], [-18.062, 1.788, 22.277], [-16.942, -2.089, 22.277], [-21.034, 1.142, 22.277], [-19.914, -2.735, 22.277], [-24.005, 0.496, 22.277]]}, "structure_relaxed_by_DFT": {"cell_angstrom": [[-8.182, 6.46, 0.0], [-10.765, -6.46, 0.0], [0.0, 0.0, 27.777]], "elements": ["Ge", "Ge", "Ge", "Ni", "Ni", "Ni", "Ge", "Ge", "Ge", "Ge", "Ge", "Ge", "Ni", "Ni", "Ni", "Ge", "Ge", "Ge", "Ni", "Ni", "Ni", "Ni", "Ni", "Ni", "Ge", "Ge", "Ge", "Ni", "Ni", "Ni", "Ge", "Ge", "Ge", "Ge", "Ge", "Ge", "Ni", "Ni", "Ni", "Ge", "Ge", "Ge", "Ni", "Ni", "Ni", "Ni", "Ni", "Ni", "Ge", "Ge", "Ge", "Ni", "Ni", "Ni", "Ge", "Ge", "Ge", "Ge", "Ge", "Ge", "Ni", "Ni", "Ni", "Ge", "Ge", "Ge", "Ni", "Ni", "Ni", "Ni", "Ni", "Ni", "Ge", "Ge", "Ge", "Ni", "Ni", "Ni", "Ge", "Ge", "Ge", "Ge", "Ge", "Ge", "Ni", "Ni", "Ni", "Ge", "Ge", "Ge", "Ni", "Ni", "Ni", "Ni", "Ni", "Ni", "Cr", "Cr", "Cr", "Cr", "Cr", "Cr", "Cr", "Cr", "Cr", "Cr", "Cr", "Cr", "Cr", "Cr", "Cr", "Cr", "Cr", "Cr", "Cr", "Cr", "Cr", "Cr", "Cr", "Cr", "Cr", "Cr", "Cr", "Cr", "Cr", "Cr", "Cr", "Cr", "Cr", "Cr", "Cr", "Cr", "Cr", "Cr", "Cr", "Cr", "Cr", "Cr", "Cr", "Cr", "Cr", "Cr", "Cr", "Cr", "Cr", "Cr", "Cr", "Cr", "Cr", "Cr", "Cr", "Cr", "Cr", "Cr", "Cr", "Cr", "Cr", "Cr", "Cr", "Cr", "Cr", "Cr", "Cr", "Cr", "Cr", "Cr", "Cr", "Cr", "Cr", "Cr", "Cr", "Cr", "Cr", "Cr", "Cr", "Cr"], "positions_angstrom": [[-12.132, 2.986, 5.5], [-5.816, 2.986, 5.5], [-10.265, -3.475, 5.5], [-5.622, -1.825, 5.874], [-7.488, 4.635, 5.874], [-11.937, -1.825, 5.874], [-4.12, -0.046, 5.765], [-16.751, -0.046, 5.765], [-10.436, -0.046, 5.765], [-9.678, 5.435, 5.924], [-14.127, -1.025, 5.924], [-7.812, -1.025, 5.924], [-12.694, 0.759, 6.163], [-6.379, 0.759, 6.163], [-10.828, -5.702, 6.163], [-8.301, 2.28, 6.201], [-12.75, -4.18, 6.201], [-14.616, 2.28, 6.201], [-10.525, 1.978, 6.999], [-4.21, 1.978, 6.999], [-8.659, -4.482, 6.999], [-3.294, -1.88, 7.229], [-15.925, -1.88, 7.229], [-9.61, -1.88, 7.229], [-5.588, -2.216, 8.124], [-7.454, 4.244, 8.124], [-11.903, -2.216, 8.124], [-1.098, -0.646, 8.326], [-13.729, -0.646, 8.326], [-7.413, -0.646, 8.326], [-12.296, 1.18, 8.425], [-5.98, 1.18, 8.425], [-10.429, -5.28, 8.425], [-9.702, 0.144, 8.519], [-3.387, 0.144, 8.519], [-16.018, 0.144, 8.519], [-8.284, 1.981, 8.674], [-12.733, -4.479, 8.674], [-14.599, 1.981, 8.674], [-10.09, 3.539, 8.74], [-14.54, -2.922, 8.74], [-8.224, -2.922, 8.74], [-12.357, 3.192, 9.642], [-6.042, 3.192, 9.642], [-10.491, -3.268, 9.642], [-5.157, -0.655, 9.914], [-17.788, -0.655, 9.914], [-11.472, -0.655, 9.914], [-9.19, 5.417, 10.649], [-13.764, -1.046, 10.64], [-7.431, -0.958, 10.649], [-9.277, 0.5, 10.799], [-2.848, 0.42, 10.784], [-15.616, 0.408, 10.838], [-7.698, 2.266, 10.947], [-12.305, -4.085, 10.978], [-14.288, 2.372, 10.908], [-11.502, 1.358, 11.167], [-4.929, 1.26, 11.516], [-9.561, -5.08, 11.456], [-10.095, 3.167, 11.088], [-14.598, -3.211, 11.08], [-8.355, -3.123, 11.06], [-4.012, -1.89, 11.55], [-16.603, -1.839, 11.597], [-10.336, -1.783, 11.565], [-8.026, 4.213, 12.355], [-12.551, -2.151, 12.325], [-6.259, -2.223, 12.251], [-6.825, 0.501, 12.417], [-11.508, -5.793, 12.408], [-13.451, 0.652, 12.231], [-9.807, 0.351, 14.178], [-3.094, -0.129, 14.256], [-16.04, 0.171, 14.282], [-11.468, 1.808, 13.513], [-5.099, 1.06, 14.243], [-9.815, -4.879, 14.211], [-9.846, 3.478, 14.111], [-14.851, -3.196, 14.197], [-8.538, -2.872, 14.204], [-13.728, 2.27, 13.959], [-7.084, 2.27, 14.151], [-11.896, -3.773, 14.1], [-4.133, -2.327, 14.015], [-6.173, 4.436, 14.196], [-10.682, -1.79, 14.044], [-6.235, -1.057, 14.221], [-8.159, 5.824, 14.191], [-12.654, -0.41, 14.062], [-10.324, 5.164, 12.646], [-14.834, -1.231, 12.904], [-8.555, -1.094, 12.797], [-8.921, 1.858, 12.838], [-13.72, -4.668, 12.899], [-7.551, -4.531, 12.855], [-17.649, 5.851, 16.366], [-13.561, 2.872, 16.342], [-20.517, 5.238, 16.343], [-16.424, 2.068, 16.256], [-15.316, -1.679, 16.228], [-19.578, 1.367, 16.291], [-18.562, -2.421, 16.211], [-22.559, 0.938, 16.39], [-10.788, 3.422, 16.348], [-14.771, 6.758, 16.322], [-8.701, 1.771, 16.213], [-12.723, 5.167, 16.298], [-11.518, 1.098, 16.192], [-15.595, 4.412, 16.364], [-14.32, 0.546, 16.231], [-18.547, 3.564, 16.283], [-17.508, -0.186, 16.309], [-21.527, 3.074, 16.339], [-20.564, -0.823, 16.305], [-24.58, 2.567, 16.288], [-10.081, 1.456, 18.382], [-14.158, 4.745, 18.419], [-12.998, 0.822, 18.387], [-17.099, 4.008, 18.412], [-15.974, 0.174, 18.375], [-20.064, 3.366, 18.413], [-18.994, -0.493, 18.391], [-23.079, 2.816, 18.411], [-21.988, -1.089, 18.421], [-26.078, 2.159, 18.38], [-16.21, 6.333, 18.408], [-12.129, 3.1, 18.406], [-19.145, 5.632, 18.398], [-15.05, 2.434, 18.398], [-13.93, -1.423, 18.393], [-18.028, 1.749, 18.392], [-16.939, -2.06, 18.379], [-21.029, 1.142, 18.425], [-19.94, -2.736, 18.388], [-24.024, 0.564, 18.413], [-17.687, 5.995, 20.506], [-13.596, 2.765, 20.506], [-20.658, 5.349, 20.506], [-16.568, 2.119, 20.506], [-15.448, -1.757, 20.506], [-19.539, 1.473, 20.506], [-18.419, -2.403, 20.506], [-22.51, 0.827, 20.506], [-10.625, 3.411, 20.506], [-14.716, 6.641, 20.506], [-8.58, 1.796, 20.507], [-12.671, 5.026, 20.507], [-11.551, 1.15, 20.507], [-15.642, 4.38, 20.507], [-14.522, 0.504, 20.507], [-18.613, 3.734, 20.507], [-17.493, -0.142, 20.507], [-21.584, 3.088, 20.507], [-20.464, -0.788, 20.507], [-24.555, 2.442, 20.507], [-10.065, 1.473, 22.589], [-14.156, 4.703, 22.589], [-13.036, 0.827, 22.589], [-17.127, 4.057, 22.589], [-16.008, 0.181, 22.589], [-20.098, 3.411, 22.589], [-18.979, -0.465, 22.589], [-23.07, 2.765, 22.589], [-21.95, -1.111, 22.589], [-26.041, 2.119, 22.589], [-16.202, 6.318, 22.589], [-12.111, 3.088, 22.589], [-19.173, 5.672, 22.589], [-15.082, 2.442, 22.589], [-13.962, -1.434, 22.589], [-18.053, 1.796, 22.589], [-16.933, -2.08, 22.589], [-21.024, 1.15, 22.589], [-19.904, -2.726, 22.589], [-23.995, 0.504, 22.589]]}, "notes_on_the_results": {"warnings": ["The ceramic itself would cleave for less than the work of adhesion, at 3.30 J/m²."]}, "run_times": ["search of a film's placings with PET-MAD (176 atoms): 249 s on 16 vCPUs (AMD EPYC).", "r²SCAN+rVV10 relaxation of a slab in our DFT code (176 atoms): 1,348 s on 60 vCPUs (Intel Xeon).", "r²SCAN+rVV10 relaxation of a slab in our DFT code, 5 runs (80 to 96 atoms): 27 to 1,469 s each on 16 vCPUs (AMD EPYC)."]}